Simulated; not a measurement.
{"material": "amorphous AlBO₃ on InGaP₂", "family": "amorphous insulators on silicon, germanium and other cubic channels", "design": {"channel": "InGaP2", "host": "B", "guest": "Al", "share": 0.5, "nitrogen": 0}, "what": "one cell of amorphous AlBO₃", "formula": "Al26B26O78", "method": "Quenched from the melt with the learned potential PET-MAD, which also gave the vibrations, and relaxed with its cell in r²SCAN (our DFT code). The gap with vibrations is from one snapshot, so its difference from the gap at rest is noisy. A gap is at Γ. It passes over one filled level for every 20 anions, and up to as many empty ones that are spread over fewer than ten atoms. The optical permittivity is from r²SCAN in VASP.", "check_against_measurements": {"summary": "This method failed its check, against internal photoemission from one group on 12 channels and photoemission from seven groups on silicon. Between channels, a change in the insulator's conduction edge over the channel's valence edge was 0.68 eV off (root mean square), where 0.5 was allowed and predicting no change gives 0.70. A change of insulator was 0.69 eV off for electrons, against 0.64, and 0.87 for holes, against 0.92. Without silica, both were about twice as far off as predicting no change. Against internal photoemission, the conduction edges of insulators other than silica lay 0.5 eV too low on silicon, on average, and 0.5 eV too high on germanium. Barriers for holes were 0.7 eV too high on average, and Al₂O₃'s and HfO₂'s on silicon 0.9 to 2.3 eV too high. Nine of the alloy channels weren't compared, SiGe among them. The channel's gap, which the barrier for electrons subtracts, is unchecked, as are the density, the permittivity and the bonds.", "properties": {}}, "caveats": ["By our own rule, a cell is partly crystallised if its cations' strongest Bragg peak is over half a perfect crystal's. Glassy ones have 0.15 to 0.4 of it, and some lie between.", "The hybrid's gaps of these glasses can miss those of real films by about 2 eV either way. Silica's is 9.9 eV against a measured 8.9 (Afanas'ev and Stesmans, 2000)."], "quench_ps": 14.1, "partly_crystallised": false, "density_g_cm3": 2.239, "optical_permittivity_zz": 2.269, "gap_ev": {"r2scan": 5.013, "hse06": 6.128, "dielectric_dependent_pbe0": 8.807, "dielectric_dependent_pbe0_with_vibrations": 8.503}, "cations": {"Al": {"anions_around": 4.231, "median_bond_angstrom": 1.79}, "B": {"anions_around": 3.038, "median_bond_angstrom": 1.378}}, "largest_force_left_ev_angstrom": 0.046, "structure_from_learned_potential": {"lattice_angstrom": [[11.836, 0.0, 0.0], [0.0, 11.836, 0.0], [0.0, 0.0, 11.836]], "sites_fractional": [["Al", 0.8761, 0.6544, 0.4121], ["Al", 0.1158, 0.5401, 0.7943], ["B", 0.091, 0.2072, 0.2066], ["O", 0.4829, 0.7041, 0.8417], ["O", 0.9387, 0.2986, 0.7162], ["Al", 0.9175, 0.1659, 0.0412], ["B", 0.7353, 0.56, 0.2606], ["Al", 0.8166, 0.7313, 0.9564], ["O", 0.2718, 0.0846, 0.6442], ["O", 0.7547, 0.701, 0.4805], ["O", 0.7488, 0.3308, 0.2181], ["Al", 0.6046, 0.4363, 0.8987], ["O", 0.393, 0.3697, 0.0916], ["O", 0.7515, 0.2215, 0.7159], ["O", 0.4874, 0.1379, 0.7676], ["O", 0.5611, 0.8646, 0.2839], ["O", 0.8952, 0.6734, 0.059], ["B", 0.4579, 0.8191, 0.8517], ["B", 0.4822, 0.2519, 0.7989], ["O", 0.813, 0.6896, 0.8111], ["Al", 0.2143, 0.5059, 0.5312], ["O", 0.6414, 0.5046, 0.577], ["O", 0.5162, 0.9005, 0.0955], ["O", 0.6306, 0.5258, 0.7773], ["O", 0.3378, 0.6937, 0.6551], ["Al", 0.7741, 0.4031, 0.0875], ["O", 0.3437, 0.8373, 0.8655], ["O", 0.9659, 0.5438, 0.4825], ["O", 0.4236, 0.1351, 0.0783], ["B", 0.2891, 0.9398, 0.4339], ["O", 0.224, 0.6186, 0.8616], ["O", 0.1822, 0.9515, 0.8951], ["O", 0.5096, 0.6972, 0.4686], ["Al", 0.9864, 0.1637, 0.6385], ["O", 0.8398, 0.877, 0.9512], ["O", 0.5595, 0.2456, 0.3619], ["B", 0.188, 0.0446, 0.5751], ["O", 0.5375, 0.8966, 0.8385], ["O", 0.2969, 0.0188, 0.3497], ["Al", 0.8817, 0.2914, 0.2765], ["Al", 0.7287, 0.8077, 0.5866], ["O", 0.8135, 0.038, 0.0755], ["B", 0.5385, 0.8235, 0.1786], ["Al", 0.6308, 0.6091, 0.476], ["O", 0.9641, 0.0413, 0.9597], ["O", 0.6934, 0.0318, 0.7451], ["O", 0.7412, 0.0728, 0.5067], ["Al", 0.3861, 0.168, 0.6474], ["B", 0.9096, 0.9428, 0.6902], ["Al", 0.0438, 0.2853, 0.8298], ["O", 0.0595, 0.6651, 0.2312], ["Al", 0.3606, 0.7048, 0.5141], ["B", 0.8154, 0.152, 0.4625], ["Al", 0.0648, 0.015, 0.8435], ["O", 0.9134, 0.631, 0.6483], ["Al", 0.5202, 0.8387, 0.4172], ["O", 0.7979, 0.1833, 0.3495], ["O", 0.6463, 0.123, 0.1609], ["B", 0.8215, 0.3138, 0.7086], ["O", 0.9905, 0.6044, 0.8314], ["O", 0.0881, 0.0943, 0.5612], ["O", 0.0007, 0.9199, 0.7513], ["O", 0.1928, 0.7397, 0.0857], ["B", 0.2927, 0.9375, 0.8944], ["O", 0.9748, 0.7622, 0.3953], ["B", 0.7706, 0.1064, 0.7162], ["O", 0.779, 0.2222, 0.0305], ["Al", 0.6677, 0.2186, 0.2723], ["Al", 0.5815, 0.0341, 0.8368], ["O", 0.0709, 0.15, 0.7785], ["B", 0.3407, 0.1107, 0.9988], ["Al", 0.211, 0.6114, 0.013], ["O", 0.8491, 0.5931, 0.2774], ["O", 0.2111, 0.9453, 0.5163], ["O", 0.9222, 0.4273, 0.1265], ["B", 0.9071, 0.6425, 0.7666], ["O", 0.366, 0.0235, 0.9274], ["O", 0.9501, 0.3858, 0.3586], ["O", 0.3928, 0.2971, 0.7334], ["O", 0.1445, 0.2981, 0.1561], ["B", 0.2534, 0.1137, 0.297], ["O", 0.9712, 0.2021, 0.1863], ["O", 0.2685, 0.6125, 0.4509], ["O", 0.3998, 0.4913, 0.7838], ["O", 0.8796, 0.0652, 0.6945], ["O", 0.6312, 0.0758, 0.9734], ["B", 0.7175, 0.1211, 0.0543], ["B", 0.8693, 0.9739, 0.993], ["O", 0.7361, 0.4325, 0.954], ["O", 0.8977, 0.2, 0.5201], ["B", 0.9962, 0.5757, 0.5946], ["B", 0.4116, 0.4742, 0.053], ["B", 0.0478, 0.7579, 0.3126], ["O", 0.3382, 0.5588, 0.0543], ["O", 0.1257, 0.4025, 0.8393], ["O", 0.639, 0.7399, 0.6739], ["B", 0.1396, 0.7483, 0.1808], ["B", 0.0183, 0.44, 0.4285], ["O", 0.9993, 0.2736, 0.9721], ["O", 0.1232, 0.417, 0.4555], ["O", 0.2513, 0.1792, 0.0072], ["O", 0.7073, 0.5362, 0.1489], ["O", 0.4463, 0.2076, 0.5235], ["O", 0.6358, 0.9002, 0.5021], ["O", 0.6706, 0.6894, 0.957], ["O", 0.1283, 0.8293, 0.266], ["O", 0.2949, 0.4255, 0.6219], ["Al", 0.6385, 0.6799, 0.8051], ["Al", 0.312, 0.2548, 0.1277], ["O", 0.8493, 0.8763, 0.6246], ["O", 0.523, 0.5032, 0.0098], ["B", 0.3607, 0.4144, 0.7117], ["O", 0.6622, 0.5511, 0.3444], ["O", 0.1006, 0.5506, 0.6372], ["Al", 0.5371, 0.0425, 0.0912], ["O", 0.5493, 0.0606, 0.4387], ["Al", 0.6048, 0.6184, 0.0696], ["Al", 0.3574, 0.6363, 0.7851], ["B", 0.645, 0.0151, 0.4815], ["Al", 0.0546, 0.3831, 0.0609], ["O", 0.3697, 0.8517, 0.4434], ["O", 0.1372, 0.1225, 0.2674], ["O", 0.095, 0.5257, 0.0597], ["O", 0.3215, 0.1966, 0.2637], ["O", 0.5412, 0.7106, 0.1591], ["Al", 0.9607, 0.5799, 0.143], ["O", 0.7784, 0.4179, 0.6945], ["B", 0.5155, 0.1767, 0.4401], ["O", 0.5489, 0.3049, 0.8677], ["B", 0.681, 0.4818, 0.6787]]}, "structure_after_r2scan": {"lattice_angstrom": [[11.833, -0.01, -0.038], [-0.01, 11.637, 0.09], [-0.038, 0.09, 12.011]], "sites_fractional": [["Al", 0.8742, 0.6482, 0.4087], ["Al", 0.1152, 0.5392, 0.7901], ["B", 0.0935, 0.2069, 0.2082], ["O", 0.4822, 0.7039, 0.8404], ["O", 0.9379, 0.298, 0.7195], ["Al", 0.9205, 0.1659, 0.0427], ["B", 0.7337, 0.5554, 0.2573], ["Al", 0.8155, 0.7302, 0.953], ["O", 0.2768, 0.0867, 0.6398], ["O", 0.7544, 0.6937, 0.4792], ["O", 0.7506, 0.3307, 0.2186], ["Al", 0.6032, 0.4389, 0.899], ["O", 0.3801, 0.38, 0.083], ["O", 0.752, 0.2169, 0.7194], ["O", 0.4926, 0.137, 0.7677], ["O", 0.5622, 0.865, 0.285], ["O", 0.8948, 0.675, 0.0565], ["B", 0.4576, 0.8193, 0.8561], ["B", 0.4835, 0.2515, 0.8009], ["O", 0.8133, 0.6891, 0.8101], ["Al", 0.2127, 0.5069, 0.5346], ["O", 0.6369, 0.501, 0.5774], ["O", 0.5115, 0.9089, 0.1011], ["O", 0.6269, 0.5259, 0.775], ["O", 0.3399, 0.6945, 0.6546], ["Al", 0.7736, 0.3964, 0.0839], ["O", 0.3426, 0.8362, 0.8674], ["O", 0.9621, 0.5378, 0.4846], ["O", 0.4226, 0.145, 0.0696], ["B", 0.2936, 0.9424, 0.4358], ["O", 0.218, 0.6246, 0.857], ["O", 0.1779, 0.9454, 0.8996], ["O", 0.5101, 0.6932, 0.4668], ["Al", 0.987, 0.1639, 0.6403], ["O", 0.831, 0.879, 0.9515], ["O", 0.5657, 0.243, 0.365], ["B", 0.1905, 0.0465, 0.5743], ["O", 0.5383, 0.8977, 0.8513], ["O", 0.3046, 0.0224, 0.3522], ["Al", 0.8853, 0.2925, 0.2736], ["Al", 0.7323, 0.8017, 0.5841], ["O", 0.8139, 0.0404, 0.0759], ["B", 0.5398, 0.8276, 0.1797], ["Al", 0.6294, 0.6012, 0.4705], ["O", 0.9624, 0.0399, 0.9604], ["O", 0.6974, 0.0235, 0.7488], ["O", 0.7419, 0.0752, 0.5078], ["Al", 0.3916, 0.1702, 0.6478], ["B", 0.9105, 0.9359, 0.6898], ["Al", 0.046, 0.2832, 0.8308], ["O", 0.0584, 0.6617, 0.2287], ["Al", 0.3625, 0.7042, 0.5155], ["B", 0.8181, 0.1545, 0.4644], ["Al", 0.0606, 0.009, 0.846], ["O", 0.9074, 0.623, 0.6492], ["Al", 0.5226, 0.8378, 0.4165], ["O", 0.8036, 0.1824, 0.3509], ["O", 0.647, 0.1273, 0.1602], ["B", 0.8207, 0.3121, 0.7111], ["O", 0.9875, 0.5954, 0.8295], ["O", 0.089, 0.0951, 0.5655], ["O", 0.9968, 0.9109, 0.7571], ["O", 0.1843, 0.7451, 0.0825], ["B", 0.2889, 0.9361, 0.8973], ["O", 0.9753, 0.7559, 0.3916], ["B", 0.773, 0.1005, 0.7176], ["O", 0.7827, 0.229, 0.0341], ["Al", 0.672, 0.2169, 0.2753], ["Al", 0.5874, 0.0347, 0.84], ["O", 0.0697, 0.1458, 0.7803], ["B", 0.3353, 0.1141, 0.997], ["Al", 0.2065, 0.6186, 0.0067], ["O", 0.8475, 0.5898, 0.2748], ["O", 0.213, 0.9478, 0.5139], ["O", 0.9222, 0.4247, 0.1267], ["B", 0.9043, 0.6368, 0.7657], ["O", 0.36, 0.0251, 0.9286], ["O", 0.9569, 0.3846, 0.3547], ["O", 0.3931, 0.2966, 0.7365], ["O", 0.1456, 0.3002, 0.1576], ["B", 0.2593, 0.1163, 0.2963], ["O", 0.9741, 0.1995, 0.186], ["O", 0.2668, 0.6146, 0.4536], ["O", 0.3925, 0.492, 0.7893], ["O", 0.8809, 0.0607, 0.6921], ["O", 0.6335, 0.0825, 0.9744], ["B", 0.7187, 0.1256, 0.0564], ["B", 0.8659, 0.9746, 0.9933], ["O", 0.7348, 0.4364, 0.954], ["O", 0.8979, 0.2046, 0.5237], ["B", 0.9918, 0.5717, 0.5949], ["B", 0.4074, 0.4847, 0.0448], ["B", 0.048, 0.7535, 0.3104], ["O", 0.3402, 0.5762, 0.0418], ["O", 0.1328, 0.3986, 0.8292], ["O", 0.64, 0.745, 0.6753], ["B", 0.1362, 0.7488, 0.1787], ["B", 0.0196, 0.4364, 0.4305], ["O", 0.0016, 0.2753, 0.9718], ["O", 0.1237, 0.414, 0.4617], ["O", 0.2437, 0.1795, 0.0089], ["O", 0.7061, 0.5339, 0.1469], ["O", 0.4548, 0.2171, 0.5287], ["O", 0.6417, 0.8962, 0.498], ["O", 0.6698, 0.6894, 0.9531], ["O", 0.1277, 0.8277, 0.2647], ["O", 0.2944, 0.4262, 0.6249], ["Al", 0.6368, 0.6818, 0.8037], ["Al", 0.3091, 0.2588, 0.1235], ["O", 0.8541, 0.8707, 0.6197], ["O", 0.5219, 0.5062, 0.0073], ["B", 0.3571, 0.415, 0.7165], ["O", 0.6616, 0.5445, 0.3412], ["O", 0.0983, 0.5524, 0.6357], ["Al", 0.5357, 0.0516, 0.0883], ["O", 0.5469, 0.0593, 0.4511], ["Al", 0.6064, 0.6198, 0.0674], ["Al", 0.3536, 0.6401, 0.7858], ["B", 0.6469, 0.0141, 0.4847], ["Al", 0.0548, 0.3833, 0.0623], ["O", 0.3736, 0.8531, 0.4471], ["O", 0.1417, 0.1234, 0.2714], ["O", 0.0944, 0.5271, 0.0557], ["O", 0.3267, 0.1987, 0.2569], ["O", 0.548, 0.7143, 0.1559], ["Al", 0.9582, 0.5794, 0.1414], ["O", 0.7747, 0.4164, 0.6967], ["B", 0.5198, 0.179, 0.4467], ["O", 0.5483, 0.305, 0.8706], ["B", 0.6774, 0.4807, 0.6789]]}, "run_times": ["r²SCAN and HSE06 on the channel's crystal in our DFT code (8 atoms): 85 s on 16 vCPUs (Intel Xeon).", "melt, quench and vibrations of the glass with PET-MAD, 6 runs (130 atoms): 977 to 2,703 s each on 4 vCPUs (AMD EPYC, Intel Xeon).", "r²SCAN relaxation of the glass in our DFT code, 6 runs (130 atoms): 220 to 573 s each on 16 vCPUs (AMD EPYC, Intel Xeon).", "levels of the glass in our DFT code, once with HSE06 and twice with dielectric-dependent PBE0, 6 runs (130 atoms): 246 to 554 s each on 16 vCPUs (AMD EPYC, Intel Xeon).", "melt and quench of the insulator on the channel with PET-MAD, 10 runs (260 atoms): 550 to 1,714 s each on 16 vCPUs (AMD EPYC, Intel Xeon).", "r²SCAN relaxation of the stack in our DFT code, 10 runs (260 atoms): 220 to 495 s each on 16 vCPUs (AMD EPYC, Intel Xeon)."]}